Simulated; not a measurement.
{"formula": "Ga2TeS2", "space_group": "I4_1md", "property": "orbital make-up of the electronic states", "method": {"name": "r²SCAN+rVV10, with Löwdin's projections of the states", "program": "our DFT code", "known_error": "In our tests on 61 crystals, our DFT code and VASP agreed within 0.05 eV on a centre and 1 point on a share nine times in ten, but another choice of orbitals often changes a share by 10 to 60% of itself, and typically moves a centre by 0.1 eV, or by 0.3 for an early metal's d and 0.7 for a metal's p."}, "notes": ["Our DFT code projects the states on free atoms' orbitals, made orthogonal by Löwdin's method, and our own script averages over energy, so counts and shares are approximate.", "A shell's centre is the mean energy of the middle 80% of its filled states, over all its element's atoms, and its marks are the means around their 10% and 90% points. Its count includes its share of the bonds, so a formally empty shell has one too.", "Energies are from the valence-band top, and states are counted down to −17 eV. A shell may have gaps between its marks, so its centre is a mean and needn't be a level. Weight in a distant band can pull a mark far out, and the centre too.", "The shares of the highest filled and the lowest empty state are means over any states that are degenerate with them. Those within 0.3 eV can differ, since a flatter band nearby can outweigh that state.", "The rest of the states lies in shells that aren't named, such as most elements' outer s, or in no orbital, as between the atoms.", "These states are calculated without spin–orbit coupling, which would split Te 5p.", "The remaining notes are on the crystal's structure and ground state.", "The gap in r²SCAN+rVV10 is typically 20 to 30% too narrow, by our tests.", "With spin–orbit coupling a gap in r²SCAN+rVV10 is usually too narrow, so it needn't be nearer the real one than the gap without."], "values": {"filled_shells": {"Ga 4s": {"electrons_per_atom": 1.0, "centre_eV": -7.04, "lower_mark_eV": -13.5, "upper_mark_eV": -3.6}, "Ga 4p": {"electrons_per_atom": 1.7, "centre_eV": null, "lower_mark_eV": null, "upper_mark_eV": -1.7}, "Te 5s": {"electrons_per_atom": 1.7, "centre_eV": -10.02, "lower_mark_eV": -10.6, "upper_mark_eV": -4.8}, "Te 5p": {"electrons_per_atom": 4.3, "centre_eV": -1.41, "lower_mark_eV": -4.3, "upper_mark_eV": -0.1}, "S 3p": {"electrons_per_atom": 4.5, "centre_eV": -3.03, "lower_mark_eV": -6.1, "upper_mark_eV": -1.2}}, "shares_within_0.3_eV_of_the_valence_band_top_percent": {"Te 5p": 76, "S 3p": 16, "Ga 4p": 4, "Ga 4s": 1, "Te 5s": 1, "the rest": 2}, "shares_within_0.3_eV_of_the_conduction_band_bottom_percent": {"Ga 4s": 37, "S 3p": 21, "Te 5p": 15, "Ga 4p": 14, "Te 5s": 3, "the rest": 10}, "shares_of_the_highest_filled_state_percent": {"Te 5p": 76, "S 3p": 19, "Ga 4p": 2, "Ga 4s": 1, "Te 5s": 1, "the rest": 1}, "shares_of_the_lowest_empty_state_percent": {"Ga 4s": 37, "S 3p": 20, "Te 5p": 17, "Ga 4p": 13, "Te 5s": 4, "the rest": 9}}, "structure": {"cell": {"a": 7.079, "c": 10.12}, "sites": [["Ga", "8b", 0, 0.2222, 0], ["Te", "4a", 0, 0, 0.5883], ["S", "8b", 0, 0.2578, 0.2247]], "relaxed_in": "r²SCAN+rVV10", "starting_structure": "a calculated one from the Materials Project"}, "ground_state": {"method": "r²SCAN+rVV10", "program": "our DFT code", "energy_above_hull_meV_per_atom": 0, "magnetic_order": "none"}, "notes_on_the_results": {"notes": ["Part of Ga 4p lies far down, among the s bands, which pull its lower mark down to −13.2 eV, and can pull its centre too, which comes out at −5.68 eV, so neither is given as a value."]}, "run_times": {"this_property": ["Our DFT code, r²SCAN+rVV10 single point with density of states (10 atoms, 5×5×5 k-mesh, 11×11×11 k-mesh for the density of states): 30 s on 16 vCPUs (AMD EPYC)."]}}